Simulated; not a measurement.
{"material": "amorphous B₅₉Si₁₈N₁₂H₁₁ at 2.339 g/cm³", "family": "covalent amorphous films", "design": {"base": "B", "second": "N", "second_percent": 12, "third": "Si", "third_percent": 18, "fourth": "H", "fourth_percent": 11, "packing": 94}, "nominal_atomic_percent": {"B": 59.0, "H": 11.0, "N": 12.0, "Si": 18.0}, "method": "One cell of this glass, which learned potentials quenched from the melt and DFT then relaxed. One cell's values scatter about the glass's. Springs hindered gas molecules from forming while it was hot, and where there is Si they also hinder any O from bonding to C or H. The density is an input. So fast a quench leaves far more dangling bonds than a real film has, and the composition may really crystallise or unmix. VASP then calculated the cells in r²SCAN+rVV10 at one k-point, without spin. A cell counts as relaxed if no force is over 0.15 eV/Å. A learned potential proposes how the ions follow a strain or a field, and directions in which it slides are pinned. That can leave one cell's modulus a fifth too high. The moduli are Voigt's averages, an upper bound. Neighbours are counted within 0.4 Å of the sum of their covalent radii but not across four-membered rings, and their means are over the atoms other than hydrogen. The mean bond length averages each kind of bond's median, and leaves out bonds to hydrogen. The formation energy is from the elements' crystals and molecules, whose runs had their own cutoff and k-meshes, with no correction. The electrons' responses are plain r²SCAN's. The spectrum is of independent electrons on a finer mesh, with the empty bands raised by HSE06's shift. The index is at 633 nm, from ε∞ in a finite field, with that spectrum's dispersion. A defect's absorption can pull a cell's index below √ε∞.", "check_against_measurements": {"summary": "Against measurements on deposited films, at their measured densities, this method's mean error, and its root-mean-square error in a change, were: Young's modulus 15% high and 31% (9 cases, and 4 with no value); index 31% high and 76% (10 cases, and 7 with no value); dielectric constant κ 4% low and 23% (13 cases, and 1 with no value). Over amorphous materials of all sorts, they were 1% high and 2% for 50 bond lengths, and 1% high and 13% for 53 coordination numbers. The index did no better than predicting no change. No formation energy or thermal conductivity was compared.", "properties": {"Young's modulus": {"bar": "missed, with an error in a change of 31%, against a bar of 22% and 143% for predicting no change", "least_change_taken_as_resolved": "37%"}, "dielectric constant κ": {"bar": "missed, with an error in a change of 23%, against a bar of 15% and 40% for predicting no change", "least_change_taken_as_resolved": "27%"}, "mean bond length": {"bar": "missed, with an error in a change of 2.7% among films, against a bar of 2% and 22% for predicting no change", "least_change_taken_as_resolved": "4%"}, "mean coordination number": {"bar": "missed, with an error in a change of 13% (15% among films), against a bar of 10% and 69% for predicting no change", "least_change_taken_as_resolved": "17%"}}, "failed": {"refractive index": "an error in a change of 76%, against a bar of 3.5% and 18% for predicting no change"}}, "atoms_in_the_cell": {"B": 63, "H": 12, "N": 13, "Si": 19}, "density_g_per_cm3": 2.339, "youngs_modulus_gpa": 217.643, "mean_coordination": 4.905, "mean_bond_length_angstrom": 1.812, "formation_energy_ev_per_atom": -0.06, "pressure_gpa": 2.397, "bulk_modulus_gpa": 138.56, "shear_modulus_gpa": 87.886, "failures": [], "structure_from_the_learned_potential": {"cubic_cell_side_angstrom": 10.001, "positions_angstrom": {"B": [[9.293, 8.519, 6.384], [6.793, 8.073, 4.46], [3.625, 2.494, 7.26], [6.99, 8.736, 2.915], [2.072, 1.673, 7.424], [2.383, 9.975, 7.772], [4.497, 6.39, 3.527], [7.431, 6.429, 4.595], [1.921, 1.013, 9.087], [6.658, 8.83, 6.25], [3.532, 5.068, 9.842], [6.972, 4.643, 1.922], [5.125, 4.431, 0.066], [8.111, 7.708, 5.574], [0.873, 8.747, 3.105], [3.58, 7.803, 3.436], [5.1, 8.279, 7.169], [2.616, 1.266, 3.323], [4.965, 6.106, 9.482], [1.968, 7.424, 2.961], [4.147, 4.947, 2.844], [1.465, 0.134, 3.945], [0.711, 2.25, 6.659], [3.2, 9.818, 9.365], [5.5, 6.73, 7.976], [4.917, 6.53, 6.254], [7.929, 8.013, 7.258], [2.926, 9.279, 0.973], [9.128, 9.224, 7.793], [3.435, 1.433, 9.95], [7.812, 5.217, 3.453], [2.23, 8.514, 4.493], [5.698, 6.741, 4.611], [4.133, 9.072, 4.376], [4.729, 0.628, 9.114], [1.64, 6.347, 5.972], [7.771, 5.871, 6.275], [6.484, 5.633, 0.512], [6.322, 5.343, 5.348], [2.729, 2.62, 8.818], [5.801, 7.229, 0.538], [1.565, 8.318, 1.544], [4.546, 2.328, 8.85], [6.545, 8.078, 8.227], [6.906, 8.537, 9.914], [4.784, 1.22, 7.478], [5.897, 8.509, 1.599], [5.248, 8.223, 5.401], [1.584, 0.08, 2.032], [7.629, 5.508, 9.234], [7.294, 6.515, 7.951], [4.12, 9.599, 7.757], [2.278, 4.245, 8.961], [3.051, 0.359, 4.82], [1.39, 6.064, 7.686], [6.23, 5.426, 7.056], [3.329, 0.823, 6.528], [4.373, 9.123, 2.325], [3.139, 7.87, 1.825], [4.223, 0.621, 3.484], [0.513, 2.858, 1.089], [3.658, 4.307, 1.364], [3.358, 0.702, 1.86]], "H": [[3.793, 3.457, 6.577], [3.833, 6.025, 6.171], [0.448, 3.767, 0.312], [5.914, 1.607, 7.144], [6.025, 4.349, 7.501], [9.73, 5.856, 6.54], [8.991, 0.393, 5.381], [2.392, 2.468, 3.407], [6.736, 1.021, 1.395], [9.708, 8.565, 3.281], [0.141, 6.033, 0.456], [1.325, 4.528, 2.585]], "N": [[7.621, 1.495, 9.214], [7.58, 3.404, 1.466], [1.298, 7.237, 8.443], [1.86, 7.753, 5.733], [5.587, 3.228, 9.471], [8.278, 4.264, 9.043], [8.956, 4.317, 3.597], [0.398, 2.642, 5.273], [1.396, 5.307, 4.968], [9.584, 2.427, 7.575], [8.865, 1.518, 3.117], [1.113, 4.725, 8.254], [9.11, 5.034, 6.425]], "Si": [[7.283, 3.06, 9.791], [1.289, 8.508, 7.224], [6.805, 0.837, 6.047], [0.595, 7.394, 0.069], [4.048, 6.35, 1.305], [9.045, 3.065, 2.341], [9.895, 1.172, 4.442], [9.994, 4.281, 4.964], [9.535, 4.06, 7.948], [7.406, 0.667, 2.851], [0.447, 0.922, 0.542], [7.587, 7.256, 1.502], [6.466, 0.386, 9.926], [5.791, 1.741, 4.055], [9.002, 9.047, 9.816], [2.093, 5.518, 3.383], [8.455, 1.153, 7.743], [5.72, 4.11, 3.856], [2.465, 2.714, 1.396]]}}, "structure_relaxed_by_dft": {"cubic_cell_side_angstrom": 10.001, "positions_angstrom": {"B": [[9.221, 8.569, 6.345], [6.721, 8.055, 4.416], [3.641, 2.484, 7.272], [6.985, 8.753, 2.904], [2.084, 1.646, 7.441], [2.399, 9.951, 7.789], [4.376, 6.176, 3.538], [7.382, 6.413, 4.571], [1.94, 0.991, 9.106], [6.656, 8.861, 6.082], [3.536, 5.081, 9.753], [6.962, 4.661, 1.92], [5.169, 4.444, 0.032], [8.049, 7.701, 5.573], [0.851, 8.809, 3.11], [3.519, 7.751, 3.521], [5.15, 8.304, 7.167], [2.68, 1.337, 3.402], [4.979, 6.139, 9.463], [1.895, 7.433, 2.982], [4.486, 4.845, 2.594], [1.47, 0.156, 3.952], [0.724, 2.227, 6.655], [3.219, 9.789, 9.393], [5.523, 6.759, 7.974], [4.925, 6.552, 6.269], [7.84, 8.131, 7.219], [2.949, 9.245, 1.018], [9.126, 9.227, 7.782], [3.437, 1.423, 9.957], [7.891, 5.302, 3.372], [2.16, 8.53, 4.504], [5.616, 6.741, 4.57], [4.098, 9.043, 4.371], [4.745, 0.623, 9.143], [1.516, 6.395, 5.996], [7.754, 5.877, 6.257], [6.494, 5.643, 0.459], [6.224, 5.368, 5.353], [2.742, 2.612, 8.818], [5.803, 7.246, 0.551], [1.546, 8.251, 1.558], [4.555, 2.333, 8.864], [6.592, 8.042, 8.329], [6.949, 8.526, 9.974], [4.812, 1.216, 7.502], [5.865, 8.522, 1.614], [5.217, 8.239, 5.39], [1.564, 0.044, 2.0], [7.647, 5.496, 9.203], [7.306, 6.524, 7.917], [4.157, 9.592, 7.779], [2.289, 4.24, 8.898], [3.062, 0.398, 4.842], [1.296, 6.069, 7.679], [6.216, 5.429, 7.032], [3.351, 0.813, 6.55], [4.341, 9.112, 2.379], [3.118, 7.812, 1.885], [4.22, 0.603, 3.523], [0.511, 2.853, 1.072], [3.713, 4.276, 1.232], [3.284, 0.704, 1.887]], "H": [[3.795, 3.427, 6.55], [3.827, 6.077, 6.236], [0.453, 3.714, 0.245], [5.943, 1.6, 7.171], [6.037, 4.366, 7.522], [9.733, 5.825, 6.549], [8.912, 0.418, 5.356], [2.482, 2.528, 3.519], [6.678, 1.084, 1.427], [9.677, 8.652, 3.262], [0.09, 5.993, 0.463], [1.729, 4.457, 2.677]], "N": [[7.617, 1.469, 9.231], [7.566, 3.413, 1.481], [1.274, 7.231, 8.474], [1.763, 7.789, 5.76], [5.608, 3.231, 9.466], [8.283, 4.238, 9.013], [9.01, 4.376, 3.554], [0.397, 2.652, 5.267], [1.375, 5.324, 5.015], [9.582, 2.394, 7.548], [8.867, 1.561, 3.125], [1.101, 4.707, 8.196], [9.082, 5.016, 6.397]], "Si": [[7.308, 3.052, 9.791], [1.236, 8.525, 7.28], [6.84, 0.855, 6.02], [0.569, 7.352, 0.088], [4.036, 6.351, 1.22], [9.075, 3.093, 2.319], [9.888, 1.193, 4.445], [9.989, 4.287, 4.966], [9.529, 4.034, 7.912], [7.424, 0.683, 2.858], [0.46, 0.905, 0.538], [7.502, 7.169, 1.62], [6.47, 0.368, 9.98], [5.801, 1.715, 4.084], [9.031, 9.038, 9.818], [2.162, 5.603, 3.512], [8.439, 1.149, 7.745], [5.817, 4.065, 3.871], [2.467, 2.75, 1.311]]}}, "run_times": ["melt and quenches on learned NEPs in LAMMPS, and an anneal on PET-MAD-S 1.6, 6 runs (107 to 110 atoms): 5,555 to 8,600 s each on 4 vCPUs (AMD EPYC).", "r²SCAN+rVV10 relaxation in VASP, 6 runs (107 to 110 atoms): 336 to 1,274 s each on 16 vCPUs (AMD EPYC, Intel Xeon).", "r²SCAN response to a field in VASP, with no result, 2 runs: 46 to 53 s each on 16 vCPUs (AMD EPYC, Intel Xeon).", "r²SCAN+rVV10 elastic constants in VASP, 5 runs (107 to 110 atoms): 730 to 1,089 s each on 16 vCPUs (AMD EPYC, Intel Xeon).", "HSE06 levels in VASP, 4 runs (107 to 110 atoms): 49 to 170 s each on 16 vCPUs (AMD EPYC, Intel Xeon).", "r²SCAN optical spectrum in VASP, 4 runs (107 to 110 atoms): 225 to 351 s each on 16 vCPUs (AMD EPYC, Intel Xeon).", "r²SCAN+rVV10 elastic constants in VASP, with no result: 359 s on 16 vCPUs (AMD EPYC).", "r²SCAN response to a field in VASP, 2 runs (107 to 110 atoms): 476 to 1,235 s each on 16 vCPUs (AMD EPYC, Intel Xeon).", "r²SCAN+rVV10 force constants in VASP (110 atoms): 667 s on 16 vCPUs (AMD EPYC).", "r²SCAN+rVV10 force constants in VASP, with no result: 223 s on 16 vCPUs (Intel Xeon)."]}